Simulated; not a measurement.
{"formula": "YNi2P2", "space_group": "I4/mmm", "property": "relaxed structure and formation energy", "method": {"name": "r²SCAN", "program": "dft", "known_error": "On compounds other than oxides and halides in our tests, it missed measured formation enthalpies by 0.06 eV per atom and volumes by 1.6% on average. Its competing phases and elements may have used any of our builds. Put on one zero, their energies agreed within 0.13 meV per atom in nine of ten, but about one magnetic run in fifty ended in another state."}, "notes": ["A learned potential took the relaxation's first steps, and DFT finished it. No distortion of lower symmetry was looked for, except any that an order of spins or orbitals brings, so the crystal may be unstable against one.", "The hull is built from a list of measured and predicted phases of these elements, in the same method. Most of those were relaxed by a learned potential and then loosely by DFT, which in a few left the potential's cell as it was.", "In our tests the cohesive energies of 22 transition metals missed by 0.4 eV per atom on average, and a compound carries its elements' errors in proportion.", "The states at the Fermi level are averaged over about 0.1 eV.", "The formation energy is relative to hcp Y (ferromagnetic in r²SCAN, unlike the real metal; the moments lower that metal by about 40 meV per Y atom), ferromagnetic fcc Ni and black P (measured enthalpies usually start from red P or else from white P, which lies higher).", "Our list of phases has no other structure of this formula, so none was compared."], "structure": {"cell": {"a": 3.864, "c": 9.327}, "sites": [["Y", "2a", 0, 0, 0], ["Ni", "4d", 0, 0.5, 0.25], ["P", "4e", 0, 0, 0.3757]], "relaxed_in": "r²SCAN", "before_relaxation": {"source": "a calculated one from the Materials Project", "space_group": "I4/mmm", "cell": {"a": 3.859, "c": 9.331}, "sites": [["Y", "2a", 0, 0, 0], ["Ni", "4d", 0, 0.5, 0.25], ["P", "4e", 0, 0, 0.3762]]}}, "values": {"formation_energy_eV_per_atom": -1.088, "energy_above_hull_meV_per_atom": 0, "cohesive_energy_eV_per_atom": 5.13, "band_gap_eV": 0.0, "states_at_fermi_level_per_eV_per_atom": 0.3, "unenhanced_sommerfeld_coefficient_mJ_per_K2_per_mol_of_atoms": 0.71, "density_g_per_cm3": 6.4, "volume_Å3_per_atom": 13.92, "magnetic_order": "none", "dimensions_of_bonding": 3, "is_polar": false, "nearest_neighbours_Å": {"Ni–P": 2.26, "Y–P": 2.97}, "neighbours": {"Y": "8 P at 2.97 Å and 8 Ni at 3.03 Å [2 more P at 3.50 Å]", "Ni": "4 P at 2.26 Å, 4 Ni at 2.73 Å and 4 Y at 3.03 Å [NiP₄ tetrahedron, angles 106 to 118°]", "P": "4 Ni at 2.26 Å, 1 P at 2.32 Å and 4 Y at 2.97 Å"}, "shortest_distances_of_other_pairs_Å": {"Y–Y": 3.86}, "lowest_mixture_of_other_formulas": [{"formula": "Y2Ni3P4", "space_group": "P-4m2", "share_of_atoms": 0.568, "formation_energy_eV_per_atom": -1.129, "structure_is_by_analogy": true}, {"formula": "Y6Ni20P13", "space_group": "P-6", "share_of_atoms": 0.41, "formation_energy_eV_per_atom": -0.968, "structure_is_from": "the Materials Project"}, {"formula": "YP", "space_group": "Fm-3m", "share_of_atoms": 0.021, "formation_energy_eV_per_atom": -1.872, "structure_is_from": "the Materials Project"}], "energy_above_that_mixture_meV_per_atom": -9}, "measured": ["Measured at an unlisted temperature: a = 3.859 Å and c = 9.332 Å (Jeitschko and Jaberg, Journal of Solid State Chemistry 35, 312, 1980; COD 1538586). The relaxed volume is 0.2% larger. Only the cell is compared, since that entry's coordinates are uncertain."], "notes_on_the_results": {"notes": ["Through its 8 P, Y shares faces with 4 Y, edges with 4 Y and 8 Ni, and corners with 16 Ni. Through its 4 P, Ni shares edges with 4 Y and 4 Ni, and corners with 8 Y and 4 Ni (Ni–P–Ni 118°).", "The relaxed crystal is itself among the listed phases, one from the Materials Project, and the Materials Project or the COD lists a sample in its space group.", "No lower state came from starting with parallel spins."]}, "run_times": {"relaxation_and_ground_state": ["r²SCAN single point, 5 runs (5 atoms): from 7 s (147 k-points, spin-polarised) to 9 s (512 k-points, light settings) on 4 vCPUs (AMD EPYC), summing to 38 s.", "r²SCAN relaxation (5 atoms, 512 k-points, 5 steps): 14 s on 4 vCPUs (AMD EPYC).", "r²SCAN single point with band energies (5 atoms, 600 k-points, bands at 284 k-points): 16 s on 4 vCPUs (AMD EPYC).", "Together these used 4.5 vCPU-minutes."]}}